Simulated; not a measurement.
{"property": "how strain changes a hop's barrier", "host": "rock-salt MgO", "formula": "MgO", "defect": "an interstitial Al", "symbol": "Al_i", "method": "Plane-wave PAW DFT, in a supercell of 160 sites with one k-point away from Γ, Gaussian smearing of 0.01 eV and no symmetry, at 0 K and without vibrations, dispersion or spin–orbit coupling. The starts are the lowest form and the highest saddle of the lowest path for long-range travel that a search with elastic bands had found in r²SCAN, without strain and with an older build. r²SCAN relaxed the atoms to 0.005 eV/Å without strain, and to 0.01 at each strain of the series. The saddle, to twice those forces, came from a minimum-mode search that tested its curvature and order once but not its ends, and was mostly followed by relaxations across that mode and our own Newton steps along it. HSE06 and PBEsol each moved the atoms again, without strain. Each method has its own lattice and elastic constants, and its cutoff's middle is 570 eV in r²SCAN, 510 eV in HSE06 and 510 eV in PBEsol. Each relaxed cell was searched for lower electronic states. A strained one starts from the unstrained structure and magnetic order, so another form may come lower under strain. Dipoles come from the stress less the perfect supercell's, averaged over the defect's own symmetry. Charged formation energies have Kumagai and Oba's correction, with r²SCAN's static permittivity and its slope in the strain. Their dipoles take the band edge's own slope, in place of the program's estimated offset. A barrier is a plain difference of energies.", "known_error": "This kind missed its check against measurements. The main methods missed five measured migration volumes, all small, by 93% of their mean size on average. Only one was in a host with a gap, germanium, where r²SCAN has the right sign but over twice the size. No saddle's anisotropy was checked. A migration volume can depend on the supercell's size, mostly in oxides and Ge. In r²SCAN a larger supercell changed 13 of 77 migration volumes by over 10% and 0.5 Å³, with a median of 19% among those. Ten of them were among the 32 in oxides, and two among the five in Ge.", "definitions": "Strain and stress are positive in tension. The conventional cell's a lies along x and its b in the plane of x and y, and tensors are listed as xx, yy, zz, yz, xz and xy. The elastic dipole is minus the formation energy's slope in the strain, with the atoms' chemical potentials fixed. The relaxation volume is that energy's slope in the pressure, where 1 Å³ is 6.24 meV/GPa. It's the crystal's change of volume at a fixed number of sites. An atom's listed neighbours are only its nearest, and may leave out bonds that are over about a tenth longer. A charged defect's values depend on where its electrons go, and have the Fermi level tied to the valence band's top unless they name the conduction band. Where a strain splits either edge, dipoles and slopes take its mean. The barrier is the saddle's energy over the lowest form's, which needn't lie beside it, and leaves out the defect's formation. The migration dipole is the saddle's less the mean over the lowest form's orientations, and a positive migration volume means that pressure raises the barrier. Under biaxial strain the crystal is a film on the named plane with a free face, and under uniaxial stress a bar along the named direction with free sides, both by linear elasticity. Slopes are for the printed orientation under each equivalent plane or direction. The series takes at each sign the one that lowers the energy most, as if the defect could turn, and does so for the form and the saddle separately, so it gives the easiest copy of this hop, which needn't be enough for long-range travel. The barrier's slopes hold only while a strain splits the lowest form's orientations by less than kT.", "notes": ["This charge needn't be the stable one at a given Fermi level.", "The series has no value for the saddle at a biaxial strain of +2%, since the search left this saddle."], "host_crystal": {"space_group": "Fm-3m", "a_b_c_Å": {"r²SCAN": [4.204, 4.204, 4.204], "HSE06": [4.202, 4.202, 4.202], "PBEsol": [4.215, 4.215, 4.215]}, "volume_per_atom_Å3": {"r²SCAN": 9.29, "HSE06": 9.27, "PBEsol": 9.36}, "bulk_modulus_GPa": {"r²SCAN": 167, "HSE06": 167, "PBEsol": 157}, "elastic_constants_in_r²SCAN_GPa": {"C11": 310, "C12": 95, "C44": 157}, "band_gap_eV": {"r²SCAN": 5.69, "HSE06": 6.55, "PBEsol": 4.62}, "gap_under_pressure_meV_per_GPa": {"r²SCAN": 61.2, "HSE06": 64.5, "PBEsol": 61.0}}, "lowest_form": {"charge": 3, "net_spin_μB": 0, "structure_in_r²SCAN": {"point_group_within_0.1_Å": "-43m", "in_words": "One Al lies between the sites, with 4 O at 1.72 Å and 4 Mg at 2.33 Å. The host's other largest moves are Mg by 0.51 Å, Mg by 0.51 Å, Mg by 0.51 Å and Mg by 0.51 Å.", "nearest_atoms_Å": ["Al 0.00 0.00 0.00", "O -0.99 0.99 0.99", "O -0.99 -0.99 -0.99", "O 0.99 0.99 -0.99", "O 0.99 -0.99 0.99", "Mg -1.35 1.35 -1.34", "Mg -1.34 -1.35 1.35", "Mg 1.35 1.35 1.34", "Mg 1.34 -1.35 -1.35"]}, "Bader_charges_and_volumes_in_r²SCAN": "Al +2.50 e and 3.0 Å³; the perfect host's Mg +1.74 e and 4.4 Å³; the perfect host's O -1.74 e and 14.1 Å³", "elastic_dipole_eV": {"r²SCAN": [29.1, 29.1, 29.1, 0.0, 0.0, 0.0], "HSE06": [28.6, 28.6, 28.6, 0.0, 0.0, 0.0], "PBEsol": [28.5, 28.5, 28.5, 0.0, 0.0, 0.0]}, "relaxation_volume_Å3": {"r²SCAN": 28.0, "HSE06": 27.4, "PBEsol": 29.0}, "relaxation_volume_with_the_Fermi_level_at_the_conduction_band_Å3": {"r²SCAN": 57.4, "HSE06": 58.4, "PBEsol": 58.3}}, "saddle": {"charge": 3, "net_spin_μB": 0, "structure_in_r²SCAN": {"point_group_within_0.1_Å": "3m", "in_words": "One Al lies between the sites, with 3 O at 1.71 Å. One Mg lies between the sites, with 3 O at 1.83 Å, 1 O at 1.99 Å, 3 Mg at 2.33 Å and 1 Al at 2.49 Å. A site of Mg, which in the perfect crystal has 6 neighbours at a mean 2.10 Å, is empty, with 6 O at 2.08 to 2.19 Å from its middle. The host's other largest moves are Mg by 0.37 Å, Mg by 0.36 Å and Mg by 0.36 Å.", "nearest_atoms_Å": ["Mg -0.75 -0.77 0.77", "Al 0.67 0.68 -0.68", "O 0.10 2.19 -0.11", "O 0.11 0.10 -2.19", "O 2.17 0.10 -0.10", "O -2.08 0.13 -0.13", "O 0.12 0.13 2.10", "O 0.12 -2.10 -0.13", "O -1.90 -1.91 1.91", "Mg 0.24 -2.25 2.25", "Mg -2.24 -2.25 -0.25", "Mg -2.24 0.25 2.25"]}, "Bader_charges_and_volumes_in_r²SCAN": "Al +2.48 e and 3.9 Å³; Mg +1.66 e and 4.2 Å³", "elastic_dipole_eV": {"r²SCAN": [29.3, 29.3, 29.3, 1.0, 1.0, -1.0], "HSE06": [28.7, 28.7, 28.7, 0.9, 0.9, -0.9], "PBEsol": [28.6, 28.6, 28.6, 0.9, 0.9, -0.9]}, "relaxation_volume_Å3": {"r²SCAN": 28.1, "HSE06": 27.6, "PBEsol": 29.1}, "relaxation_volume_with_the_Fermi_level_at_the_conduction_band_Å3": {"r²SCAN": 57.5, "HSE06": 58.5, "PBEsol": 58.4}}, "hop": {"largest_moves_between_its_ends": "Al by (-0.7, -0.9, 0.7) Å and Mg by (-0.8, -0.7, 0.8) Å", "barrier_eV": {"r²SCAN": 1.22, "HSE06": 1.24, "PBEsol": 1.11}, "migration_dipole_eV": {"r²SCAN": [0.2, 0.2, 0.2, 1.0, 1.0, -1.0], "HSE06": [0.2, 0.2, 0.2, 0.9, 0.9, -0.9], "PBEsol": [0.1, 0.1, 0.1, 0.9, 0.9, -0.9]}, "migration_volume_Å3": {"r²SCAN": 0.2, "HSE06": 0.2, "PBEsol": 0.1}, "slopes_of_the_barrier": {"meV_per_%_of_biaxial_strain": {"(0 0 1), (0 1 0), (1 0 0)": {"r²SCAN": -3, "HSE06": -2, "PBEsol": -1}}, "meV_per_%_of_strain_under_uniaxial_stress": {"[1 1 0], [1 0 -1], [0 1 -1]": {"r²SCAN": 9, "HSE06": 8, "PBEsol": 9}, "[1 -1 0], [0 1 1], [1 0 1]": {"r²SCAN": -12, "HSE06": -11, "PBEsol": -10}}}, "classical_rates_with_an_assumed_prefactor_of_1e13_per_s": {"at_400_°C": {"log10_of_hops_per_s": {"r²SCAN": 3.9, "HSE06": 3.8, "PBEsol": 4.7}, "factor_at_1_GPa_of_pressure": {"r²SCAN": 0.98, "HSE06": 0.98, "PBEsol": 0.99}, "range_of_the_methods_in_decades": 0.9}}}, "agreement_of_the_methods": "Each of the defect's volumes and slopes has 3 methods. Of the 6 that aren't close to zero, they agree on every sign, and their range is a median 4% of the largest size.", "series_in_r²SCAN": {"hydrostatic_pressure": {"volume_change_%": [-1.5, 0.0, 1.5], "pressure_GPa": [2.58, 0.0, -2.42], "lowest_form": {"mean_distance_from_Al_to_its_4_nearest_O_Å": [1.712, 1.717, 1.721]}, "saddle": {"mean_distance_from_Al_to_its_3_nearest_O_Å": [1.705, 1.708, 1.712]}, "barrier_eV": [1.222, 1.219, 1.215]}, "biaxial_strain_on_(0 0 1)_unless_another_is_named": {"strain_%": [-2.0, -1.0, 0.0, 1.0, 2.0], "stress_GPa": [-7.88, -3.7, 0.0, 3.26, 6.12], "volume_change_per_unit_strain": 1.39, "lowest_form": {"mean_distance_from_Al_to_its_4_nearest_O_Å": [1.712, 1.713, 1.717, 1.722, 1.729]}, "saddle": {"mean_distance_from_Al_to_its_3_nearest_O_Å": [1.706, 1.706, 1.708, 1.714, null]}, "barrier_eV": [1.133, 1.191, 1.219, 1.19, null]}, "uniaxial_stress_along_[1 1 0]_unless_another_is_named": {"strain_%": [-1.0, 0.0, 1.0], "stress_GPa": [-3.4, 0.0, 3.19], "volume_change_per_unit_strain": 0.66, "lowest_form": {"mean_distance_from_Al_to_its_4_nearest_O_Å": [1.715, 1.717, 1.719]}, "saddle": {"direction": ["[1 1 0]", null, "[1 -1 0]"], "mean_distance_from_Al_to_its_3_nearest_O_Å": [1.709, 1.708, 1.712]}, "barrier_eV": [1.199, 1.219, 1.206]}}, "run_times": ["r²SCAN relaxation and search for lower states of the perfect supercell, in the DFT code (160 atoms): 104 s on 8 vCPUs (AMD EPYC).", "r²SCAN relaxation and search for lower states, in the DFT code (161 atoms): 167 s on 8 vCPUs (Intel Xeon).", "r²SCAN relaxations and searches for lower states under strain of the perfect supercell, in the DFT code, 4 runs (160 atoms): 143 to 279 s each on 8 vCPUs (AMD EPYC).", "r²SCAN relaxations and searches for lower states under strain, in the DFT code (161 atoms): 721 s on 8 vCPUs (AMD EPYC).", "r²SCAN saddle search and search for lower states, in the DFT code (161 atoms): 484 s on 8 vCPUs (AMD EPYC).", "r²SCAN saddle searches and searches for lower states under strain, in the DFT code (161 atoms): 2,545 s on 8 vCPUs (Intel Xeon).", "HSE06 relaxation and search for lower states of the perfect supercell, in the DFT code (160 atoms): 27 s on one H100.", "HSE06 relaxation and search for lower states, in the DFT code (161 atoms): 23 s on one H200.", "HSE06 saddle search and search for lower states, in the DFT code (161 atoms): 25 s on one H200.", "PBEsol relaxation and search for lower states of the perfect supercell, in the DFT code (160 atoms): 60 s on 8 vCPUs (AMD EPYC).", "PBEsol relaxation and search for lower states, in the DFT code (161 atoms): 104 s on 8 vCPUs (Intel Xeon).", "PBEsol saddle search and search for lower states, in the DFT code (161 atoms): 94 s on 8 vCPUs (Intel Xeon)."]}